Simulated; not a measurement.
{"formula": "ErNiGe2", "space_group": "Cmcm", "property": "orbital make-up of the electronic states", "method": {"name": "r²SCAN, with Löwdin's projections of the states", "program": "our DFT code", "known_error": "In our tests on 61 crystals, our DFT code and VASP agreed within 0.05 eV on a centre and 1 point on a share nine times in ten, but another choice of orbitals often changes a share by 10 to 60% of itself, and typically moves a centre by 0.1 eV, or by 0.3 for an early metal's d and 0.7 for a metal's p."}, "notes": ["Our DFT code projects the states on free atoms' orbitals, made orthogonal by Löwdin's method, and our own script averages over energy, so counts and shares are approximate.", "A shell's centre is the mean energy of the middle 80% of its filled states, over all its element's atoms, and its marks are the means around their 10% and 90% points. Its count includes its share of the bonds, so a formally empty shell has one too.", "Energies are from the Fermi level, and states are counted down to −12 eV, or −17 for Er 5d, Ge 4s and Ge 4p. A shell may have gaps between its marks, so its centre is a mean and needn't be a level. Weight in a distant band can pull a mark far out, and the centre too.", "Densities of states are of both spins, and are converged to about 5%, except beside narrow peaks and in dips. Those at the Fermi level are averaged over about 0.1 eV, so beside a steep edge they take in its tail.", "The rest of the states lies in shells that aren't named, such as most elements' outer s, or in no orbital, as between the atoms. Most metals' empty p shells aren't projected on, so their neighbours' counts and shares take in part of that weight.", "The d shell of Er is wide enough to take in part of the neighbours' states, so its weight in the filled states and at the Fermi level can be too high.", "The remaining notes are on the crystal's structure and ground state.", "A real form can lie above another if it is made at high pressure or temperature. DFT can also misrank two forms, as r²SCAN puts rutile above anatase, and hcp Co above bcc.", "Er is calculated as trivalent, with its 4f electrons held in the core, so their moment and levels are left out. Its PAW file is pslibrary's, regenerated with an added f projector that was set by agreement with VASP."], "structure": {"cell": {"a": 4.032, "b": 16.691, "c": 4.089}, "sites": [["Er", "4c", 0, 0.108, 0.25], ["Ni", "4c", 0, 0.3226, 0.25], ["Ge", "4c", 0, 0.4585, 0.25], ["Ge", "4c", 0, 0.7489, 0.25]], "relaxed_in": "r²SCAN", "starting_structure": "a calculated one from the Materials Project"}, "values": {"filled_shells": {"Er 5d": {"electrons_per_atom": 2.2, "centre_eV": -3.06, "lower_mark_eV": -9.0, "upper_mark_eV": -0.5}, "Ni 3d": {"electrons_per_atom": 8.9, "centre_eV": -2.5, "lower_mark_eV": -4.0, "upper_mark_eV": -1.3}, "Ge 4s": {"electrons_per_atom": 1.3, "centre_eV": -9.4, "lower_mark_eV": -11.8, "upper_mark_eV": -4.3}, "Ge 4p": {"electrons_per_atom": 2.9, "centre_eV": -3.83, "lower_mark_eV": -8.0, "upper_mark_eV": -1.1}}, "states_at_the_fermi_level_per_eV_per_atom": 0.37, "mean_states_per_eV_per_atom_in_ranges_from_the_fermi_level": {"−1.5 to 0 eV": 0.49, "−0.3 to 0 eV": 0.38, "0 to 0.3 eV": 0.33, "0 to 1.5 eV": 0.29}, "shares_at_the_fermi_level_percent": {"Ni 3d": 29, "Er 5d": 29, "Ge 4p": 28, "Ge 4s": 7, "the rest": 6}, "states_at_the_fermi_level_per_eV_per_atom_of_its_element": {"Er 5d": 0.43, "Ni 3d": 0.43, "Ge 4s": 0.056, "Ge 4p": 0.21}}, "ground_state": {"method": "r²SCAN", "program": "our DFT code", "energy_above_hull_meV_per_atom": 6, "magnetic_order_without_4f_moments": "none"}, "notes_on_the_results": {"notes": ["Within 1.5 eV of the Fermi level the density of states, per eV and atom and averaged over about 0.1 eV, is highest (0.73) at the lower end of that range. Within 1.5 eV of the Fermi level it is lowest (0.22) at +0.90 eV.", "The remaining notes are on the crystal's structure and ground state.", "The crystal lies 6 meV per atom above another structure of this formula, a measured one (COD 4310638) in space group Immm."]}, "run_times": {"this_property": ["Our DFT code, r²SCAN single point with density of states (8 atoms, 9×9×9 k-mesh, 4,624-point k-mesh for the density of states): 39 s on 16 vCPUs (AMD EPYC)."]}}